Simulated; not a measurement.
{"formula": "LiSrSbS3", "space_group": "P2_1/c", "property": "band gap under pressure", "method": {"name": "r²SCAN, from cells of slightly less and more volume with the shape and atoms relaxed, at 0 K", "program": "dft", "known_error": "In our tests of r²SCAN on nine mostly stiff crystals without moments, the gap's dE/d ln V was on average 1.0 eV from the measured one and its dE/dP 7 meV per GPa, though a soft crystal's error per GPa can be many times that."}, "notes": ["The slopes leave out spin–orbit coupling, which can change them.", "The remaining notes are on the crystal's structure and ground state.", "The gap in r²SCAN is typically 20 to 30% too narrow, by our tests."], "structure": {"cell": {"a": 5.999, "b": 12.4, "c": 7.974, "beta": 90.68}, "sites": [["Li", "4e", 0.2605, 0.2297, 0.1444], ["Sr", "4e", 0.2554, 0.5758, 0.1523], ["Sb", "4e", 0.2311, 0.5929, 0.6505], ["S", "4e", 0.1694, 0.1228, 0.8617], ["S", "4e", 0.2409, 0.0658, 0.3442], ["S", "4e", 0.3194, 0.7292, 0.8663]], "relaxed_in": "r²SCAN", "starting_structure": "a measured one from the Crystallography Open Database"}, "values": {"gap_slope_with_pressure_meV_per_GPa": -51.1, "gap_slope_with_log_volume_eV": 1.55, "least_direct_gap_slope_with_log_volume_eV": 1.62, "hydrostatic_bulk_modulus_GPa": 30.4}, "ground_state": {"method": "r²SCAN", "program": "dft", "energy_above_hull_meV_per_atom": 1, "band_gap_eV": 2.06, "band_gap_with_spin_orbit_eV": 2.03, "magnetic_order": "none"}, "notes_on_the_results": {"notes": ["With 2% less and more volume (steps of 0.02 in ln V), and the shape and atoms relaxed, the pressure changes by +0.64 and −0.58 GPa, which is a bulk modulus of 30.4 GPa. Each 1% of volume changes a by 0.29%, b by 0.26% and c by 0.46%, and the angles too.", "The r²SCAN gap changes by −30 meV when squeezed and by +32 meV when stretched, so dE/d ln V is 1.55 eV and dE/dP is −51.1 meV per GPa.", "The least direct gap changes by −31 meV when squeezed and by +34 meV when stretched, so its dE/d ln V is 1.62 eV and its dE/dP is −53.5 meV per GPa."]}, "run_times": {"this_property": ["r²SCAN relaxation in a fixed cell, 7 runs (24 atoms, 84 k-points): from 30 s (4 steps) to 50 s (6 steps) on 16 vCPUs, summing to 4.6 min.", "r²SCAN single point with band energies, 3 runs (24 atoms, 16 k-points, bands at 42 k-points): 13 to 16 s each on 16 vCPUs (AMD EPYC), summing to 45 s.", "Together these used 86 vCPU-minutes."]}}